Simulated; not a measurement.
{"formula": "Ca2ZnHfS5", "space_group": "Cmc2_1", "property": "Bader charges", "method": {"name": "r²SCAN, with Bader's analysis of the density", "program": "our DFT code", "known_error": "In our tests on over 100 crystals, our DFT code's and VASP's mean charges of an element differed by 0.01 e in the median, and by about 0.3 e at most, in perchlorates, where our DFT code's match a calculation with all the electrons."}, "notes": ["Sites are numbered by element in the order of the structure's list, and are given only where an element's atoms differ by 0.05 e or more.", "A Bader charge is not an oxidation state: in a salt it's usually smaller, and in an alloy it also counts how the atoms share the space.", "Our own script averages the atoms' charges, and gives any maximum of the density on a bond between two like atoms of a non-metal or metalloid to those atoms.", "The values leave out spin–orbit coupling.", "The remaining notes are on the crystal's structure and ground state.", "The gap in r²SCAN is typically 20 to 30% too narrow, by our tests."], "structure": {"cell": {"a": 3.786, "b": 16.506, "c": 12.327}, "sites": [["Ca", "4a", 0, 0.0935, 0], ["Ca", "4a", 0, 0.1255, 0.3484], ["Zn", "4a", 0, 0.4407, 0.222], ["Hf", "4a", 0, 0.2172, 0.6355], ["S", "4a", 0, 0.0617, 0.6134], ["S", "4a", 0, 0.2751, 0.9922], ["S", "4a", 0, 0.2958, 0.274], ["S", "4a", 0, 0.3663, 0.6622], ["S", "4a", 0, 0.4998, 0.3865]], "relaxed_in": "r²SCAN", "starting_structure": "a calculated one from the Alexandria database"}, "values": {"mean_charges_e": {"Ca": 1.55, "Zn": 0.93, "Hf": 2.27, "S": -1.26}, "charges_of_unlike_sites_e": {"S1": -1.12, "S2": -1.31, "S3": -1.23, "S4": -1.36, "S5": -1.29}, "mean_basin_volumes_Å3": {"Ca": 13.8, "Zn": 12.4, "Hf": 12.2, "S": 28.1}}, "ground_state": {"method": "r²SCAN", "program": "our DFT code", "energy_above_hull_meV_per_atom": 62, "magnetic_order": "none"}, "run_times": {"this_property": ["Our DFT code, r²SCAN single point with Bader charges (18 atoms, 120 k-points): 65 s on 4 vCPUs (AMD EPYC)."]}}